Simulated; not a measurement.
{"formula": "Ca2AlF7", "space_group": "Pnma", "property": "large polarons", "method": {"name": "r²SCAN, by Fröhlich's model and Feynman's solution of it, from the band masses, the Born charges and the vibrations at Γ", "program": "dft", "known_error": "In our tests on six simple semiconductors and halides, the electrons' coupling lay within 20% of the value that follows from measurements in five (listed by Devreese, arXiv:cond-mat/0004497) and was half of it in CuCl (whose measured phonon we took from memory), and holes, edges of d or f bands and compounds of Pb, Bi or Po weren't tested."}, "notes": ["Masses are in electron masses, at the polar phonons' energy from each band edge, and α is the Fröhlich coupling. The model leaves out short-range forces, which can trap a carrier whatever its α.", "The remaining notes are on the crystal's structure and ground state.", "The gap of a halide in r²SCAN is typically 25 to 35% too narrow, by our tests."], "structure": {"cell": {"a": 7.677, "b": 6.987, "c": 9.525}, "sites": [["Ca", "4c", 0.1161, 0.25, 0.2415], ["Ca", "4c", 0.3044, 0.25, 0.8936], ["Al", "4c", 0.3118, 0.25, 0.5564], ["F", "4c", 0.0331, 0.25, 0.0088], ["F", "4c", 0.0967, 0.25, 0.6263], ["F", "4c", 0.374, 0.25, 0.1281], ["F", "8d", 0.1294, 0.5712, 0.1853], ["F", "8d", 0.2485, 0.5736, 0.9246]], "relaxed_in": "r²SCAN", "starting_structure": "a measured one from the Crystallography Open Database"}, "values": {"electron_frohlich_coupling": 4.15, "electron_polaron_binding_meV": 249, "electron_polaron_mass_m_e": 1.6, "hole_frohlich_coupling": null, "hole_polaron_binding_meV": null, "hole_polaron_mass_m_e": null, "mean_longitudinal_polar_phonon_meV": 56}, "ground_state": {"method": "r²SCAN", "program": "dft", "energy_above_hull_meV_per_atom": 1, "magnetic_order": "none"}, "notes_on_the_results": {"notes": ["ε∞ is 2.06 and ε₀ is 6.58, and 1/ε∞ − 1/ε₀, as a mean over directions, is 0.333. The longitudinal polar modes that screen most lie between 30 and 86 meV.", "Electrons, at Γ: the conductivity mass is 0.61, and α uses ⟨√m⟩² = 0.61. Summed over the polar modes, α is 4.15, and with a mean phonon of 56 meV the length √(ħ/2mω) is 10.5 Å. The polaron is bound by 249 meV, and its mass is 1.6.", "Holes, at Γ: their bands are flat in some direction, so they have no mass, and the model doesn't apply."]}, "run_times": {"this_property": ["r²SCAN DFPT Γ-point phonons, permittivity and Born charges with their ground state (40 atoms, 24 k-points, further k-points of its own for the field's response): 2.6 min on 16 vCPUs (AMD EPYC).", "r²SCAN single point with band energies (40 atoms, 24 k-points, bands at 56 k-points): 24 s on 16 vCPUs (AMD EPYC).", "Together these used 49 vCPU-minutes."]}}